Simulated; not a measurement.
{"formula": "CsGdSeS", "space_group": "P6_3mc", "property": "electric field gradients and quadrupole couplings", "method": {"name": "r²SCAN+rVV10", "program": "dft", "known_error": "In our tests on 74 crystals, none a known magnet or with a U, 83 quadrupole couplings lay typically 10% from the measured ones, but small ones can be far off, and in four salts with nearly degenerate d orbitals Fe's Mössbauer splittings were mostly 1.6 to 3 times too large."}, "notes": ["The gradients are for atoms at rest. Vzz is the tensor's principal value of largest size. A coupling is the size of eQVzz/h, for the isotope's tabulated quadrupole moment Q (Stone, IAEA, INDC(NDS)-0833, 2021).", "Spin–orbit coupling is left out, which can move the gradients at and beside Gd. In our tests it moved some heavy elements' by next to nothing, and Bi's in Bi₂Se₃ by over half.", "The gradient at Gd is less sure than the known error says: in our tests on three metals, Gd's was 0.4 to 1.6 times the measured one.", "The gradients are those of the magnetic state, whose order, uneven filling of the orbitals or slight distortion can give a site a gradient or an asymmetry that the structure's symmetry forbids. Where it makes a site's atoms differ, the largest is given. An NQR line leaves out the hyperfine field of that order, which would split it.", "The remaining notes are on the crystal's structure and ground state.", "The gap in r²SCAN+rVV10 is typically 20 to 30% too narrow, by our tests.", "r²SCAN+rVV10 can choose the wrong magnetic order, or give one to a crystal that really has none."], "values": {"sites": {"Cs": {"Vzz_1e21_V_per_m2": -16.2, "asymmetry": 0.0, "isotope": "133Cs", "quadrupole_coupling_size_MHz": 1.34, "highest_NQR_line_MHz": 0.287}, "Gd": {"Vzz_1e21_V_per_m2": 4.67, "asymmetry": 0.01, "isotope": "155Gd", "quadrupole_coupling_size_MHz": 143, "highest_NQR_line_MHz": 71.7}, "Se": {"Vzz_1e21_V_per_m2": 0.5, "asymmetry": 0.04}, "S": {"Vzz_1e21_V_per_m2": -0.35, "asymmetry": 0.04, "Vzz_axis": "along c", "isotope": "33S", "quadrupole_coupling_size_MHz": 0.582, "highest_NQR_line_MHz": 0.291}}}, "structure": {"cell": {"a": 4.176, "c": 16.322}, "sites": [["Cs", "2b", "1/3", "2/3", 0], ["Gd", "2a", 0, 0, 0.2427], ["Se", "2b", "1/3", "2/3", 0.3415], ["S", "2b", "1/3", "2/3", 0.6548]], "relaxed_in": "r²SCAN+rVV10", "starting_structure": "a calculated one from the Open Quantum Materials Database"}, "ground_state": {"method": "r²SCAN+rVV10", "program": "dft", "energy_above_hull_meV_per_atom": 4, "magnetic_order": "antiferromagnetic"}, "notes_on_the_results": {"notes": ["Among the atoms of S, Vzz lies along 2 different directions.", "By Löwdin's projections, S's p orbital along the axis of Vzz holds 1.59 electrons, and the two across it 1.60 each on average. These counts move charge from anions to cations, so they compare only between sites with like neighbours, and to about 0.03 electron. In our tests an imbalance of under 0.2 electron followed the gradient poorly."]}, "run_times": {"this_property": ["r²SCAN+rVV10 single point with electric field gradients (16 atoms, 150 k-points, spin-polarised): 60 s on 16 vCPUs (AMD EPYC).", "r²SCAN+rVV10 single point (16 atoms, 150 k-points, spin-polarised): 51 s on 16 vCPUs (AMD EPYC).", "Together these used 30 vCPU-minutes."]}}